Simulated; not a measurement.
{"formula": "Ba2In2O5", "space_group": "Ima2", "property": "point defect", "of": {"defect": "F on O's site", "site": ["O", "8c", 0.0081, 0.7459, 0.2488]}, "method": {"name": "HSE06 supercell at one k-point, with the atoms held where r²SCAN left them after a search in PBEsol, and corrected for its size", "program": "VASP 6.6.1, with our DFT code for the band gap and the permittivities, and pydefect 0.10.1 for the correction", "known_error": "Twenty donors' levels were 0.13 eV from measured ones on average, but the eight deeper than 0.1 eV were 0.3 off and the worst 1.2."}, "notes": ["Charges from +1 to −1 were calculated, in a supercell of 90 atoms whose images lie 12.6 Å apart. There, at one mean-value k-point, away from Γ, VASP relaxed nine defect structures with PBEsol, and then, with r²SCAN, the best at each charge that the defect held. A relaxation stops, often at its first step in the second functional, once it is predicted to gain under 4 meV more in the first or 8 meV in the second, and that gain is counted. One that runs out of steps may have up to 50 meV left. The size correction (after Kumagai and Oba) uses a static permittivity of 13.0 to 16.7 by axis. Of three sites it is on the one that is lowest at a charge of +1, by 0.23 and 0.65 eV in PBEsol. Its other charges were started only there, and on another site its levels may differ.", "Only the nearest neighbours are listed, so longer bonds may be left out.", "A shallow level's depth isn't the hybrid's own, since the model takes its mass and permittivity from the study in r²SCAN.", "The remaining notes are on the crystal's structure and ground state.", "The gap of an oxide of Zn, Cd, In or tetravalent Sn in r²SCAN is often half the real one."], "caution": "Some of these results are doubtful; see the notes after them.", "values": {"host_band_gap_eV": 2.19, "stable_charges": [1, 0], "further_charges_may_be_stable": true, "transition_levels": [{"charges": "+1/0", "above_valence_band_eV": 2.17, "below_conduction_band_eV": 0.02, "kind": "shallow donor"}]}, "structure": {"cell": {"a": 16.709, "b": 6.135, "c": 5.983}, "sites": [["Ba", "8c", 0.1089, 0.0153, 0], ["In", "4a", 0, 0, 0.4952], ["In", "4b", 0.25, 0.5633, 0.0263], ["O", "4b", 0.25, 0.6332, 0.3687], ["O", "8c", 0.0081, 0.7459, 0.2488], ["O", "8c", 0.1371, 0.0537, 0.4742]], "relaxed_in": "r²SCAN", "starting_structure": "a calculated one from the Materials Project"}, "ground_state": {"method": "r²SCAN", "program": "our DFT code", "energy_above_hull_meV_per_atom": 1, "magnetic_order": "none"}, "notes_on_the_results": {"notes": ["VASP then ran HSE06 on two of the defect's structures and on the perfect cell, with the atoms held. Those are the states that were stable in r²SCAN or might become so, and the hybrid hasn't tested any other charge. The valence-band top is the perfect cell's highest level, moved by r²SCAN's step from its k-point to the true top, and the gap of 2.2 eV is HSE06's by our DFT code.", "As the Fermi level rises through the gap, the defect's charge goes from +1 to 0. (+1/0) is shallow: no deeper state of its electron was found, and a hydrogen-like model with a calculated band mass of 0.28 free-electron masses binds it by roughly 0.019 eV. No negative state was found to be stable in the gap.", "Counting from the valence-band top, the study from r²SCAN's energies, in the same gap, has (+1/0) shallow, about 0.019 eV from the conduction-band bottom by a hydrogen-like model.", "At a charge of +1, it has 2 In at 2.26 Å and 4 Ba at 2.83 to 2.93 Å, where O had 2 In at 2.15 Å and 4 Ba at 2.77 to 2.86 Å.", "In HSE06 some of the charge is in a band at a charge of 0, so that state is left out.", "At a charge of −1 the extra electrons spread widely from each of the search's usual starting structures that settled in PBEsol, whose conduction band lies too low. So three distorted starting structures were relaxed again at a k-point where that band lies 0.64 eV higher. None gave a settled structure with those electrons localised in the gap. A DX centre isn't ruled out.", "These further numbers aren't settled. A state at a charge of 0 isn't counted, since some of the charge is in a band. If it is counted, then by HSE06's own states, at +1 and 0, (+1/0) lies 0.32 eV inside the conduction band. The energy of so spread an electron depends on the cell. At its one k-point, the perfect crystal's lowest empty level lies 0.56 eV above the conduction-band bottom, and the electron gains up to 0.09 eV by exchange with itself.", "The remaining notes are on the crystal's structure and ground state.", "Learned potentials relaxed some other structures of this formula and put them higher, and DFT didn't calculate them, so one may still be lower."]}, "run_times": {"this_property": ["Our DFT code, r²SCAN single point (18 atoms, 32 k-points): 19 s on 4 vCPUs (Intel Xeon Platinum 8375C).", "Our DFT code, HSE06 single point (18 atoms, 64 k-points): 1.8 min on 16 vCPUs (AMD EPYC).", "Our DFT code, r²SCAN single point with band energies (18 atoms, 64 k-points, bands at 4 k-points): 21 s on 4 vCPUs (AMD EPYC).", "Our DFT code, r²SCAN DFPT Γ-point phonons, permittivity and Born charges with their ground state (18 atoms, 72 k-points, further k-points of its own for the field's response): 2.1 min on 16 vCPUs (Intel Xeon).", "pydefect, finite-size charge corrections, 9 runs: 2 to 4 s each on 4 vCPUs, summing to 20 s.", "Its runs, timed or not, include those on the perfect crystal, and the semilocal search for the defect's structures."]}}